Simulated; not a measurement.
{"step": "RuCp2* → Ru(Cp)* + (Cp)*", "covered_by": "Ru*, 36 in the cell, or 22.3 a nm²", "abbreviations": {"Cp": "cyclopentadienyl, C5H5"}, "face": "RuAl(100)", "about": "Part of a network of reactions for the thermal atomic layer deposition of RuAl on itself. The slab was cut from the crystal at rev-vdW-DF2's lattice (a = 2.993 Å), and is 8.8 Å thick, with its lowest 57% of atoms held and Al outermost. In rev-vdW-DF2 it had the lowest surface energy of 8 endings of 5 low-index faces that aren't polar, each in its smallest cell, at chemical potentials midway between those of the film's equilibria with its two neighbouring solids. In rev-vdW-DF2's tests of this slab with Cl, CO and an adatom, a finer k-mesh than the energies' moved an energy of adsorption by up to 0.02 eV (0.9%), a wider cell (where the site was the same) by 0.02 eV (0.9%), and more held layers by 0.02 eV (1.2%), where the percentages are of those energies' mean size.", "method": "Plane-wave PAW DFT in our DFT code. rev-vdW-DF2 made the structures and vibrations, from starts that learned potentials proposed, and r²SCAN+rVV10, optB88-vdW and RPBE are single points on those structures. optB88-vdW is close kin to rev-vdW-DF2, so their agreement shows little. RPBE has no dispersion, so it binds large fragments too weakly, to the slab and to each other. A star marks what is adsorbed. Energies are electronic, with no zero-point energy unless they say so. PET-MAD ran with D3 dispersion. The slab is Al72Ru54, with its lowest 72 atoms held, in a cell of 1.61 nm² by 30 Å, with a dipole correction. Its k-mesh is 2×2 shifted for structures and 3×3 for energies, which are extrapolated from a Gaussian smearing of 0.2 eV. Each energy had a search for lower electronic states. rev-vdW-DF2's also tested for a magnet, and the other methods have spin only where it found one. In a bond or a structure the slab's atoms are marked (s) and the layer's (l), and z is from the slab's highest atom under the layer alone. Atoms count as bonded within 1.22 times the sum of their covalent radii plus 0.1 Å, and hollows of different stacking aren't told apart. Wavenumbers are with the slab held still, so by the reduced mass the stretch of a bond to one of its atoms is too low, by up to about half where that atom is much the lighter. The layer is held still too, so the stretch of a heavy atom's bond to one of its light atoms can be several times too low. The layer serves as the surface. Its atoms stay near their places in the lowest arrangement found in which all touch the slab, and none of the slab's moves by over about 1.8 Å. Each energy is taken against that layer alone. Whatever the equation names is added to the whole layer. Whether such a layer would form, or last at a process's temperature, isn't tested here. Each reactant and product is at its lowest found, in a cell of its own with the whole layer.", "the_layer_alone_in_rev-vdW-DF2": {"copies_by_their_bonds": {"Ru to 4 Al and 1 Ru": 18, "Ru to 1 Al": 10, "no bond to the slab": 8}, "contacts_of_bonding_length_between_copies": {"Ru–Ru": 124}}, "search": "The learned potential PET-MAD began 32 scans, and refined the lowest. Another search began from a low pose of RuCp2* that DFT had relaxed. DFT tried only the lowest few paths, and a lower one may exist. Moves between sites are taken to be faster than the step.", "known_errors": ["Against 15 barriers of small molecules on Ru, Rh, Ir and NiAl, derived from measurements (three are those of functionals that match molecular beams, one of them RPBE), the mean absolute error was 0.41 eV (46% of the mean size) in rev-vdW-DF2, 0.50 (55%) in r²SCAN+rVV10, 0.35 (39%) in optB88-vdW and 0.16 (18%) in RPBE. On average rev-vdW-DF2 put the 7 from the gas 0.56 eV (77%) too low, the 5 splittings on the surface 0.29 eV (31%) too low and the 3 recombinations 0.28 eV (22%) too high. In rev-vdW-DF2, 29 differences between them of over 0.2 eV (0.87 on average) were 58% off, and 86% had the right sign. So rev-vdW-DF2 missed our pass mark (0.2 eV and 25%, with differences under 50% off and 85% right in sign). RPBE met it. Trends between faces are barely tested. No measured case had a halogen, a precursor or a large ligand, or was on Mo or a silicide.", "In all 26 whole reactions that were checked against tabulated enthalpies (of metal halides, carbonyls and RuO₄), all four methods put the way from the gaseous precursor to the film too far uphill, by a mean 1.6 to 1.9 eV a molecule (47% to 57% of the mean size). Their spread doesn't show this error, and how it's shared among the steps is unknown.", "That check is of clean faces. Among spectators only two values were checked, water's binding among O on Ru and CO's barrier to burning among O on Rh (with 0.44 of a layer, against the measured 0.5), and the mean absolute error was 0.18 eV (20% of the mean size) in rev-vdW-DF2, 0.33 (37%) in r²SCAN+rVV10, 0.18 (21%) in optB88-vdW and 0.27 (30%) in RPBE. These are too few for a pass.", "A lower arrangement may exist. A fragment that is no step's reactant has seldom had such a start.", "Of 161 random states and tops on covered faces, a search twice as long from another seed found one lower by over 0.1 eV for 29 (18%), by 1.12 eV at most, and only a higher one for 25. It found one for 1 of the 2 that had none.", "In 14 random cases with no spin in the narrower cells, VASP's r²SCAN+rVV10 gave the saddles' heights over their two ends within 0.008 eV of this program's on average (1.0% of their mean size), and 0.04 eV at worst."], "outcome": "The top is a saddle that was converged on DFT's forces, with a negative curvature along its mode. DFT relaxations from its two sides gave the structures before and after it. Those could stop at 0.05 eV/Å, so either may be a shelf and no true minimum.", "top_above_the_reactants_eV": {"covered": {"rev-vdW-DF2": 0.09, "r²SCAN+rVV10": 0.11, "optB88-vdW": 0.05, "RPBE": 0.04, "range": "0.07 eV, of values near zero (0.06 eV without RPBE)"}, "clean": {"rev-vdW-DF2": 1.72, "r²SCAN+rVV10": 1.97, "optB88-vdW": 1.66, "RPBE": 2.08}}, "top_above_the_free_molecule_eV": {"covered": {"rev-vdW-DF2": -5.76, "r²SCAN+rVV10": -5.73, "optB88-vdW": -5.56, "RPBE": -3.08, "range": "2.68 eV, 53% of their mean size (0.20 eV without RPBE)", "signs": "agree"}, "clean": {"rev-vdW-DF2": 1.18, "r²SCAN+rVV10": 1.38, "optB88-vdW": 1.03, "RPBE": 2.25}}, "rise_of_the_top_from_the_clean_face_eV": {"rev-vdW-DF2": -6.95, "r²SCAN+rVV10": -7.12, "optB88-vdW": -6.6, "RPBE": -5.33, "range": "1.79 eV, 28% of their mean size (0.52 eV without RPBE)", "signs": "agree"}, "rates": {"about": "By transition-state theory, at kT/h over the highest in free energy of the top and the two sides, with no tunnelling, diffusion or count of equivalent paths. Where two fragments meet, a constant is per site, and is to be multiplied by both coverages. The adsorbate's atoms vibrate harmonically on a rigid slab, with imaginary modes and those under 50 cm⁻¹ raised to that, which understates the entropy of what is loosely bound. They leave out the layer's own vibrations and the entropy of its arrangements. The products apart have no energy here, so no rise to them is counted.", "°C": [200, 300, 400], "forward": {"rev-vdW-DF2_zero_point_change_to_the_top_eV": 0.01, "rev-vdW-DF2_prefactor_over_the_top_at_300_°C_per_s": "4.4e+12", "log10_rate_constant_per_s": {"rev-vdW-DF2": [11.6, 11.8, 11.9], "r²SCAN+rVV10": [11.4, 11.6, 11.8], "optB88-vdW": [12.0, 12.1, 12.2], "RPBE": [12.1, 12.2, 12.3], "range": [0.7, 0.6, 0.5], "range_without_RPBE": [0.6, 0.5, 0.4]}}, "from_the_gas": {"about": "Of an ideal gas that is trapped at every collision, and then either leaves or takes this step, on 15 sites a nm².", "collisions_per_site_and_s_at_10_Pa": [5300.0, 4800.0, 4500.0], "log10_chance_per_collision": {"rev-vdW-DF2": [0.0, 0.0, 0.0], "r²SCAN+rVV10": [0.0, 0.0, 0.0], "optB88-vdW": [0.0, 0.0, 0.0], "RPBE": [0.0, 0.0, 0.0], "range": [0.0, 0.0, 0.0], "range_without_RPBE": [0.0, 0.0, 0.0]}}}, "in_rev-vdW-DF2": {"apart": {"RuCp2*": "Ru to 5 Ru; C to 1 Ru (×9)"}, "along_the_path": {"before": {"eV_against_the_top_on_the_structures_mesh": -0.09, "parting_Ru1–C14_Å": 2.35, "bonded": "Ru to 5 Ru; C to 1 Ru (×9)"}, "top": {"eV_against_the_top_on_the_structures_mesh": 0.0, "parting_Ru1–C14_Å": 2.86, "bonded": "Ru to 5 Ru; C to 1 Ru (×9)"}, "after": {"eV_against_the_top_on_the_structures_mesh": -0.01, "parting_Ru1–C14_Å": 3.05, "bonded": "Ru to 5 Ru; C to 1 Ru (×8); C to 2 Ru"}}, "at_the_top": {"bonds_to_the_slab_Å": {"Ru1–Ru(l)": [2.27, 2.41, 2.71, 2.77, 2.95], "C2–Ru(l)": [2.28], "C4–Ru(l)": [2.11], "C6–Ru(l)": [2.37], "C8–Ru(l)": [2.31], "C12–Ru(l)": [2.29], "C14–Ru(l)": [2.17], "C16–Ru(l)": [2.15], "C18–Ru(l)": [2.13], "C20–Ru(l)": [2.29]}, "own_bonds_Å": {"C2–C4": 1.49, "C4–C6": 1.47, "C6–C8": 1.43, "Ru1–C10": 2.1, "C2–C10": 1.5, "C8–C10": 1.5, "C12–C14": 1.47, "C14–C16": 1.5, "C16–C18": 1.5, "C12–C20": 1.44, "C18–C20": 1.47}, "bader_charge_e": -0.84, "bader_charges_e": {"Ru1": 0.18, "C2": -0.15, "C4": -0.14, "C6": -0.14, "C8": -0.13, "C10": -0.16, "C12": -0.13, "C14": -0.15, "C16": -0.14, "C18": -0.14, "C20": -0.14}, "work_function_eV": {"the_layer_alone": 5.03, "with_it": 4.2}, "moment_of_the_cell_μB": {"the_layer_alone": 4.89, "with_it": 2.02}, "wavenumbers_cm-1": "35i 84 106 122 128 150 160 166 212 274 302 350 369 376 412 528 561 576 585 706 728 729 735 740 741 755 772 775 794 851 865 870 875 880 885 909 916 950 953 999 1002 1028 1029 1172 1189 1203 1204 1232 1242 1294 1296 1321 1321 2901 2928 2971 3015 3018 3027 3062 3077 3082 3100", "structure_Å": "Ru1 0.00 0.00 4.22; C2 2.42 0.18 5.26; H3 2.55 -0.74 5.84; C4 3.61 1.06 5.10; H5 4.57 0.77 5.55; C6 3.15 2.45 5.16; H7 3.80 3.27 5.46; C8 1.72 2.47 5.27; H9 1.18 3.31 5.70; C10 1.24 1.06 5.52; H11 0.71 0.94 6.48; C12 -3.44 -2.28 5.21; H13 -4.31 -1.74 5.58; C14 -2.09 -1.69 5.20; H15 -1.90 -0.84 5.88; C16 -1.11 -2.83 5.16; H17 -0.23 -2.79 5.83; C18 -1.91 -4.10 5.16; H19 -1.56 -4.96 5.73; C20 -3.33 -3.71 5.19; H21 -4.11 -4.38 5.56; Ru(l) -0.15 -0.73 1.54; Ru(l) 2.08 -0.62 3.15; Ru(l) -0.35 1.66 2.70; Ru(l) -2.28 -1.01 3.15; Ru(l) -0.29 -2.74 3.18; Ru(l) 4.02 1.26 3.05; Ru(l) 2.20 3.33 3.18; Ru(l) -4.09 -3.02 3.14; Ru(l) -2.01 -4.77 3.14"}}, "notes": ["RuCp2* is bound differently on the clean face (no bond to the slab), so the two faces' values are of unlike states.", "On the clean face, the saddle's mode hardly changes the reacting Ru–C distance, so it's mainly another motion, such as a turn, a slide or an approach to the slab.", "The two faces' tops are bound in unlike ways, so their difference includes a change of path."], "doubts": ["Some of these results are doubtful; see the notes after them."], "notes_on_the_results": {"doubts": ["RuCp2* has a moment in r²SCAN+rVV10 that differs from rev-vdW-DF2's by over 2 μB, so that energy may include the slab's own magnetism.", "RuCp2* has a ring that lies on the surface, and holds its Ru by only one carbon, so it's well on the way to splitting.", "On PET-MAD 23 of 112 starts of RuCp2* broke up, so it may split as it lands. Its state is only the lowest that stayed whole.", "The top has a moment in r²SCAN+rVV10 that differs from rev-vdW-DF2's by over 2 μB, so that energy may include the slab's own magnetism.", "The top had the program's warning on its electronic state: changed order.", "The layer alone has a moment in r²SCAN+rVV10 and RPBE that differs from rev-vdW-DF2's by over 2 μB, so that energy may include the slab's own magnetism."]}, "run_times": ["a search for a fragment's layers with the learned potential PET-MAD (164 atoms): 3,886 s on 16 vCPUs (AMD EPYC).", "anneals by molecular dynamics, and relaxations with a learned potential, and not DFT (162 atoms): 92 s on one shared H100.", "relaxations with a learned potential, and not DFT (162 atoms): 1 s on one shared H100.", "rev-vdW-DF2 relaxation of a slab in our DFT code, 3 runs (162 atoms): 983 to 1,100 s each on 16 vCPUs (AMD EPYC, Intel Xeon).", "rev-vdW-DF2 single point on a slab in our DFT code, with a search for lower electronic states, 3 runs (162 to 183 atoms): 1,925 to 6,547 s each on 32 vCPUs (Intel Xeon).", "a search for a fragment's poses with the learned potential PET-MAD (183 atoms): 3,531 s on 16 vCPUs (Intel Xeon).", "a search for a step's saddles with the learned potential PET-MAD, 2 runs (183 atoms): 2,865 to 4,922 s each on 16 vCPUs (Intel Xeon).", "a run of our DFT code that needed more memory (183 atoms): 23,715 s on 16 vCPUs (Intel Xeon).", "rev-vdW-DF2 search for a saddle and its ends in our DFT code, with the learned potential PET-MAD choosing the steps (183 atoms): 11,921 s on 32 vCPUs (AMD EPYC).", "r²SCAN+rVV10 single point on a slab in our DFT code, with a search for lower electronic states, 2 runs (162 to 183 atoms): 793 to 1,040 s each on 32 vCPUs (AMD EPYC, Intel Xeon).", "optB88-vdW single point on a slab in our DFT code, with a search for lower electronic states, 2 runs (162 to 183 atoms): 394 to 456 s each on 32 vCPUs (AMD EPYC).", "RPBE single point on a slab in our DFT code, with a search for lower electronic states, 2 runs (162 to 183 atoms): 288 to 354 s each on 32 vCPUs (AMD EPYC, Intel Xeon).", "rev-vdW-DF2 single point on a slab in our DFT code, with a search for lower electronic states (162 atoms): 804 s on 16 vCPUs (Intel Xeon).", "rev-vdW-DF2 search for a saddle and its ends in our DFT code, with the learned potential PET-MAD choosing the steps (183 atoms): 9,558 s on 16 vCPUs (Intel Xeon).", "rev-vdW-DF2 force constants of an adsorbate by finite differences in our DFT code, 4 runs (183 atoms): 2,867 to 6,400 s each on 16 vCPUs (AMD EPYC, Intel Xeon)."]}